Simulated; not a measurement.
{"formula": "Tl3Mn2PaTe6", "space_group": "C2/m", "property": "refractive index and optical absorption", "method": {"name": "r²SCAN+rVV10 by independent particles, moved to HSE06's gap, without excitons, local fields, phonons or spin–orbit coupling", "program": "dft", "known_error": "We have no test on magnets, and in our tests on 54 other crystals with direct gaps over 1.2 eV, it missed the refractive index measured below the gap by 3% on average."}, "notes": ["Spin–orbit coupling, which is left out, narrows the band gap by an estimated 0.15 eV, and may move the onsets by as much.", "The onsets share the error of HSE06's gap. In our tests on 44 magnetic insulators of 3d metals, HSE06 missed the measured gap, mostly an edge of absorption, by 0.7 eV on average, and was usually too wide.", "Coordinates of k are in the reciprocal axes of the conventional cell.", "The remaining notes are on the crystal's structure and ground state.", "Few compounds of Pa have been made, so a missing competing phase is likelier than usual.", "Without a U, the gap in r²SCAN+rVV10 of a compound with moments on an open d shell can be several times too narrow.", "With spin–orbit coupling a gap in r²SCAN+rVV10 is usually too narrow, so it needn't be nearer the real one than the gap without.", "r²SCAN+rVV10 can choose the wrong magnetic order, or give one to a crystal that really has none."], "values": {"refractive_index_at_long_wavelengths": 3.39, "electronic_permittivity": 11.5, "refractive_index_at_589_nm": 3.44, "refractive_index_at_589_nm_by_polarisation": {"nearly perpendicular to the bc plane": 3.2, "along b": 3.31, "at 8° from c": 3.83}, "birefringence_at_long_wavelengths": 0.129, "birefringence_at_589_nm": 0.626, "abbe_number": null, "onset_of_direct_absorption_at_1_per_μm_eV": 1.62, "onset_above_band_gap_eV": 0.41, "onset_of_direct_absorption_at_10_per_μm_eV": 1.8, "direct_absorption_at_589_nm_per_μm": 28, "efficiency_of_an_ideal_solar_cell_0.5_μm_thick_by_direct_absorption_percent": 21.5}, "structure": {"cell": {"a": 7.324, "b": 12.673, "c": 8.487, "beta": 106.75}, "sites": [["Tl", "2a", 0, 0, 0], ["Tl", "4g", 0, 0.3378, 0], ["Mn", "4h", 0, 0.1677, 0.5], ["Pa", "2d", 0, 0.5, 0.5], ["Te", "4i", 0.2265, 0, 0.7039], ["Te", "8j", 0.2386, 0.3297, 0.706]], "relaxed_in": "r²SCAN+rVV10", "starting_structure": "a calculated one from the Alexandria database"}, "ground_state": {"method": "r²SCAN+rVV10", "program": "dft", "energy_above_hull_meV_per_atom": 0, "magnetic_order": "antiferromagnetic"}, "notes_on_the_results": {"notes": ["Every transition is moved up by 0.52 eV, which makes the least direct gap 1.40 eV, as in HSE06. The band gap in HSE06 is 1.21 eV, and without phonons nothing is absorbed between the two.", "The transition across r²SCAN+rVV10's least direct gap, at the zone-boundary point k = (0, 0, 0.5), is forbidden or nearly so: its Kane energy 2|p|²/m is under 0.01 eV. The first transition at that point whose mean Kane energy is 1 eV or more lies 1.42 eV higher.", "Some polarisation reaches 1 per μm at 1.56 eV, and at 1.65 eV all of them do, a spread of 0.09 eV. The first polarisation lies at 4° from c and the last along b, 90° apart.", "Up to 8 eV, the mean ε₂, smoothed by 0.1 eV, has peaks of 10 at 2.0 eV and 17 at 4.3 eV.", "Light of 589 nm lies above the direct gap, so the index there is the real part of a complex one, which we haven't tested and which can change fast with the wavelength. The mean index doesn't rise from 656 nm to 486, where it is 4.49 and 4.03, so it has no Abbe number.", "Sunlight (AM1.5G) offers 39.6 mA/cm² above the band gap of 1.21 eV, of which a film 500 nm thick on a mirror, with no reflection at its front, absorbs 25.8 by direct transitions. With only the radiative loss of a perfect absorber with that gap, a film's efficiency would be 21.5%.", "In a magnet one shift for all transitions is crude, and those within an ion's own shell, which colour many such crystals, are missing. If p, d or f levels of Tl, Pa and Te form a band edge, spin–orbit coupling mixes them, which can brighten a weak or forbidden transition, though not one that parity forbids, and can shrink the spread between polarisations. r²SCAN+rVV10 misplaces the f levels of Pa, so the transitions from or to them are unreliable."]}, "run_times": {"this_property": ["HSE06 single point with band energies (12 atoms, 3×3×3 k-mesh, bands at 10 k-points, spin-polarised): 12 min on 16 vCPUs (Intel Xeon).", "PBEsol+U single point (12 atoms, 8 k-points, spin-polarised): 46 s on 4 vCPUs (Intel Xeon).", "HSE06 single point (12 atoms, 3×3×3 k-mesh, spin-polarised): 6.3 min on 16 vCPUs (Intel Xeon).", "r²SCAN+rVV10 single point with independent-particle optics, 2 runs (12 atoms, 100 k-points, spin-polarised): 85 s (1 k-point for the optics, 42 empty bands) and 26 min (88 empty bands, k·p interpolation between the k-points) on 16 vCPUs (Intel Xeon).", "Together these used 12 vCPU-hours."]}}